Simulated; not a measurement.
{"formula": "LaCoF7", "space_group": "P2_1/c", "property": "orbital make-up of the electronic states", "method": {"name": "r²SCAN+U (U = 2.3 eV on Co), with Löwdin's projections of the states", "program": "our DFT code", "known_error": "In our tests on eleven compounds of Cr to Ni, VASP's U, which acts on other orbitals than our DFT code's, gave the d states 1 to 9 points more of the valence edge, in one made the lowest empty state another band's, and moved the d states' centre up by up to 0.4 eV and the anion's p down by up to 0.6 in the five where those were compared, while another choice of orbitals often changes a share by 10 to 60% of itself."}, "notes": ["Our DFT code projects the states on free atoms' orbitals, made orthogonal by Löwdin's method, and our own script averages over energy, so counts and shares are approximate.", "A shell's centre is the mean energy of the middle 80% of its filled states, over all its element's atoms, and its marks are the means around their 10% and 90% points. Its count includes its share of the bonds, so a formally empty shell has one too.", "What a shell has below the lowest energy that is counted, as in the 2s bands of N, O and F, is left out, so its count can be short.", "Energies are from the valence-band top, and states are counted down to −12 eV. A shell may have gaps between its marks, so its centre is a mean and needn't be a level. Weight in a distant band can pull a mark far out, and the centre too.", "The U lowers the filled states of the shell that it acts on and raises the empty ones, so these figures depend on its size.", "The shares of the highest filled and the lowest empty state are means over any states that are degenerate with them. Those within 0.3 eV can differ, since a flatter band nearby can outweigh that state.", "The rest of the states lies in shells that aren't named, such as most elements' outer s, or in no orbital, as between the atoms. Most metals' empty p shells aren't projected on, so their neighbours' counts and shares take in part of that weight.", "The d shell of La is wide enough to take in part of the neighbours' states, so its weight in the filled states can be too high.", "The f shell of La is empty in the free atom, so its count is mixed in from other states, and its weight in the filled states depends much on the projection.", "The remaining notes are on the crystal's structure and ground state.", "In our tests on five chlorides and bromides, the gap in r²SCAN with a U was up to 1.5 eV too narrow. We have tested no fluoride, whose gap may be several eV too narrow.", "r²SCAN+U can choose the wrong magnetic order, or give one to a crystal that really has none."], "caution": "The crystal's structure or ground state is in some doubt; see the notes after the results.", "structure": {"cell": {"a": 9.088, "b": 5.31, "c": 12.185, "beta": 119.12}, "sites": [["La", "4e", 0.1911, 0.2363, 0.2614], ["Co", "4e", 0.2775, 0.7428, 0.0418], ["F", "4e", 0.041, 0.6392, 0.7223], ["F", "4e", 0.0536, 0.7368, 0.9552], ["F", "4e", 0.2702, 0.5678, 0.1646], ["F", "4e", 0.2706, 0.0248, 0.1183], ["F", "4e", 0.2863, 0.0412, 0.4667], ["F", "4e", 0.2896, 0.5801, 0.4221], ["F", "4e", 0.5014, 0.7364, 0.1318]], "relaxed_in": "r²SCAN+U (U = 2.3 eV on Co)", "starting_structure": "a guess, made by putting other elements into another crystal's structure, and relaxing or resizing it with learned potentials"}, "values": {"filled_shells": {"La 5d": {"electrons_per_atom": 0.8, "centre_eV": -2.4, "lower_mark_eV": -4.6, "upper_mark_eV": -1.0}, "La 4f": {"electrons_per_atom": 0.2, "centre_eV": -1.57, "lower_mark_eV": -3.8, "upper_mark_eV": -0.6}, "Co 3d": {"electrons_per_atom": 6.6, "centre_eV": -3.49, "lower_mark_eV": -5.2, "upper_mark_eV": -0.3}, "F 2p": {"electrons_per_atom": 5.5, "centre_eV": -1.81, "lower_mark_eV": -4.2, "upper_mark_eV": -0.5}}, "shares_within_0.3_eV_of_the_valence_band_top_percent": {"F 2p": 63, "Co 3d": 35, "the rest": 1}, "shares_within_0.3_eV_of_the_conduction_band_bottom_percent": {"Co 3d": 80, "F 2p": 19, "La 5d": 1, "the rest": 1}, "shares_of_the_highest_filled_state_percent": {"F 2p": 66, "Co 3d": 33, "the rest": 1}, "shares_of_the_lowest_empty_state_percent": {"Co 3d": 80, "F 2p": 19, "La 5d": 1}}, "ground_state": {"method": "r²SCAN+U", "program": "our DFT code", "energy_above_hull_meV_per_atom": 0, "magnetic_order": "antiferromagnetic", "kind_of_order_is_decided_in_this_method": false}, "notes_on_the_results": {"notes": ["The remaining notes are on the crystal's structure and ground state.", "The magnetic order is undecided, since the lowest states are too close to rank with confidence.", "The gap depends on the order: in r²SCAN+U and on the same k-points, another state, with a net moment of 0.5 μB per formula unit, has a gap that is 0.11 eV narrower.", "The electrons with a U may settle in several states, and this is the lowest that a search found in this cell."]}, "run_times": {"this_property": ["Our DFT code, r²SCAN+U single point with density of states (36 atoms, 45 k-points, 462-point k-mesh for the density of states, spin-polarised): 7.5 min on 16 vCPUs (AMD EPYC)."]}}